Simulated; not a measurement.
{"formula": "Rb2RuF8", "space_group": "C2/m", "property": "Bader charges", "method": {"name": "r²SCAN, with Bader's analysis of the density", "program": "our DFT code", "known_error": "In our tests on over 100 crystals, our DFT code's and VASP's mean charges of an element differed by 0.01 e in the median, and by about 0.3 e at most, in perchlorates, where our DFT code's match a calculation with all the electrons."}, "notes": ["Sites are numbered by element in the order of the structure's list, and are given only where an element's atoms differ by 0.05 e or more.", "A Bader charge is not an oxidation state: in a salt it's usually smaller, and in an alloy it also counts how the atoms share the space.", "Our own script averages the atoms' charges, and gives any maximum of the density on a bond between two like atoms of a non-metal or metalloid to those atoms.", "The remaining notes are on the crystal's structure and ground state.", "r²SCAN can choose the wrong magnetic order, or give one to a crystal that really has none."], "caution": "The crystal's structure or ground state is in some doubt; see the notes after the results.", "values": {"mean_charges_e": {"Rb": 0.94, "Ru": 2.55, "F": -0.55}, "charges_of_unlike_sites_e": {"F1": -0.57, "F2": -0.46, "F3": -0.59}, "mean_basin_volumes_Å3": {"Rb": 26.2, "Ru": 9.3, "F": 16.8}}, "structure": {"cell": {"a": 11.521, "b": 8.273, "c": 5.053, "beta": 113.43}, "sites": [["Rb", "4i", 0.3269, 0, 0.6994], ["Ru", "2a", 0, 0, 0], ["F", "4i", 0.0983, 0, 0.7841], ["F", "4i", 0.4339, 0, 0.3017], ["F", "8j", 0.1064, 0.159, 0.2382]], "relaxed_in": "r²SCAN", "starting_structure": "a calculated one from the Alexandria database"}, "ground_state": {"method": "r²SCAN", "program": "our DFT code", "energy_above_hull_meV_per_atom": 43, "magnetic_order": "antiferromagnetic", "kind_of_order_is_decided_in_this_method": false}, "notes_on_the_results": {"notes": ["The basins leave out 11% of the cell, where the density is under 0.001 electrons per bohr³.", "The remaining notes are on the crystal's structure and ground state.", "The magnetic order is undecided, since the lowest states are too close to rank with confidence.", "Without a U, the gap in r²SCAN of a compound with moments on an open d shell can be several times too narrow.", "The ground state leaves out spin–orbit coupling, which is strong on Ru, and can change or remove the moments, and with them the order and any gap."]}, "run_times": {"this_property": ["Our DFT code, r²SCAN single point with Bader charges (22 atoms, 96 k-points, spin-polarised): 24 s on 16 vCPUs (Intel Xeon)."]}}